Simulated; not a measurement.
{"material": "Sr₀.₅Ca₀.₅SnO₃/KNbO₃ on GdScO₃(001)", "family": "junctions of perovskite oxides", "design": {"substrate": "GdScO3", "face": "001", "first": "Sr0.5Ca0.5SnO3", "second": "KNbO3"}, "junction": "Sr₀.₅Ca₀.₅SnO₃/KNbO₃ on GdScO₃(001)", "structure": "perovskite", "substrate": "GdScO₃", "face": "(001)", "method": {"program": "dft", "version": "0.2.0 for most permittivities and relaxations of superlattices", "settings": "PAW at 520 eV. Each layer is relaxed in r²SCAN as a strained bulk crystal. Its band edges are those of a dielectric-dependent hybrid, which is PBE0 with its share of exact exchange set once to the inverse of the layer's electronic permittivity in r²SCAN. r²SCAN adds the shifts from a finer k-mesh and from spin–orbit coupling. The potentials at the atoms of an r²SCAN superlattice line up the two layers, whose middles are held while the interfaces relax, and the barriers are the mean of its two interfaces'."}, "check_against_measurements": {"summary": "The barrier for holes was compared with five measured junctions (Schafranek et al., 2011; Treske et al., 2015; Baniecki et al., 2017; Kim et al., 2019; Hoffmann et al., 2026), which are too few for a verdict. Two of the five are photoemission values that their authors think 0.3 and 0.4 eV too small, and two more junctions were left out since laboratories disagree. Its mean error was 0.58 eV in a value, more than the measured values' mean size of 0.34 eV, and 0.43 eV in a change between two junctions, which beats predicting no change (0.73 eV) only through one of the five. Two barriers calculated as 1.1 eV were measured as 0.16 and 0.30 eV, and one calculated as −0.54 eV as 0.15 eV. HSE06, which hadn't been chosen beforehand, did better on the same five, with 0.37 eV in a value and 0.16 eV in a change. The barrier for electrons did worse than predicting no change, with a mean error of 1.2 eV on six junctions, whose values were derived from valence offsets and gaps, or from tunnelling fits that their authors call underestimates (Kim et al., 2017 and 2019; Cho et al., 2021). Alloys and the gaps are unchecked.", "properties": {"barrier for holes": {"bar": "missed, with too few cases, an error in a change of 0.43 eV, against a bar of 0.35 and 0.73 for predicting no change, and an error in a value of 0.58 eV, against a bar of 0.17", "least_change_taken_as_resolved": "0.75 eV"}}, "failed": {"barrier for electrons": "an error in a change of 0.83 eV, against a bar of 0.13 and 0.27 for predicting no change"}}, "warnings": "An alloy is one small ordered cell, the interfaces are undoped, and the atoms don't vibrate. Whether a layer could be grown, or would relax its strain, separate or take another structure, is untested. Each bulk layer keeps a centre of inversion, so a ferroelectric is calculated unpolarised. The superlattice's free planes can polarise. In five junctions with a titanate, barring their moves in the plane changed the r²SCAN line-up by up to 0.05 eV. Relaxed in the DFT code's r²SCAN, eleven alloys' lattice constants lay from 0.1% below to 0.8% above the interpolated ones, so an alloy's strains can be out by that much. Two B cations in equal amounts are in rock-salt order, whose gap may be far from a random alloy's. The layers share an AO plane at one interface and a BO₂ plane at the other, and the barriers are the mean of the two. Those planes leave no charge even where the cations' valences differ, so any electron gas is left out.", "definitions": "The barrier for electrons is the second layer's conduction edge less the first's, and that for holes is the first's valence edge less the second's. Of the four methods, the last is the result, and the only one that the check against measurements speaks of. The substrate only sets the lattice in the plane. Strain is positive under tension, against a lattice that in an alloy is interpolated linearly between calculated ones.", "barriers_from_the_first_layer_into_the_second_eV": {"r²SCAN": {"electrons": -1.015, "holes": -0.088}, "HSE06": {"electrons": -0.958, "holes": -0.201}, "dielectric-dependent hybrid": {"electrons": -1.135, "holes": -0.672}, "that hybrid with spin–orbit coupling": {"electrons": -1.177, "holes": -0.679}}, "calculated_alignment": "straddling (type I)", "layers": [{"material": "Sr₀.₅Ca₀.₅SnO₃", "is_an_ordered_model_of_an_alloy": true, "strains_along_the_cell_vectors_in_the_plane_percent": [-1.01, -1.01], "principal_strains_in_the_plane_percent": [-1.01, -1.01], "strain_along_the_growth_percent": 0.98, "mean_bonds_A": {"Sn–O": 2.056}, "mean_B_O_B_angles_degrees": {"in the plane": 151.2, "across the plane": 153.3}, "electronic_permittivity_r2scan": 3.93, "share_of_exact_exchange": 0.254, "orbitals_of_the_edges_r2scan": {"valence": {"O 2p": 0.991, "Sr 4p": 0.005}, "conduction": {"O 2s": 0.246, "O 2p": 0.213, "Sn 5s": 0.415, "Sr 5s": 0.06, "Ca 4s": 0.058}}, "gap_eV": {"r²SCAN": 3.074, "HSE06": 4.016, "dielectric-dependent hybrid": 4.784, "that hybrid with spin–orbit coupling": 4.788}, "structure_before_relaxing_A": {"symbols": ["O", "O", "O", "O", "O", "O", "O", "O", "O", "O", "O", "O", "Sn", "Sn", "Sn", "Sn", "Sr", "Ca", "Sr", "Ca"], "cell": [[5.601, 0.0, 0.0], [0.0, 5.601, 0.0], [0.0, 0.0, 8.049756]], "positions": [[1.260225, 1.540275, -0.201259], [4.060725, 1.260225, 0.201259], [1.540275, 4.340775, -0.201259], [4.340775, 4.060725, 0.201259], [0.280028, 0.0, 2.012439], [2.520472, 2.8005, 2.012439], [1.260225, 1.540275, 4.226137], [4.060725, 1.260225, 3.823618], [1.540275, 4.340775, 4.226137], [4.340775, 4.060725, 3.823618], [-0.280028, 0.0, 6.037317], [3.080528, 2.8005, 6.037317], [0.0, 0.0, 0.0], [2.8005, 2.8005, 0.0], [0.0, 0.0, 4.024878], [2.8005, 2.8005, 4.024878], [2.8005, 0.0, 2.012439], [0.0, 2.8005, 2.012439], [2.8005, 0.0, 6.037317], [0.0, 2.8005, 6.037317]]}, "structure_after_relaxing_A": {"symbols": ["O", "O", "O", "O", "O", "O", "O", "O", "O", "O", "O", "O", "Sn", "Sn", "Sn", "Sn", "Sr", "Ca", "Sr", "Ca"], "cell": [[5.601, 0.0, 0.0], [0.0, 5.601, 0.0], [0.0, 0.0, 8.079491]], "positions": [[1.122068, 1.675161, 7.672674], [3.942164, 1.147429, 0.275739], [1.658836, 4.453571, 7.803752], [4.478932, 3.925839, 0.406817], [0.39038, 0.233915, 2.019873], [2.297396, 2.826431, 2.019873], [1.122068, 1.675161, 4.446562], [3.942164, 1.147429, 3.764007], [1.658836, 4.453571, 4.315484], [4.478932, 3.925839, 3.632929], [5.21062, -0.233915, 6.059618], [3.303604, 2.774569, 6.059618], [0.0, 0.0, 0.0], [2.8005, 2.8005, 0.0], [0.0, 0.0, 4.039745], [2.8005, 2.8005, 4.039745], [2.838229, -0.199923, 2.019873], [-0.03752, 2.580597, 2.019873], [2.762771, 0.199923, 6.059618], [0.03752, 3.020403, 6.059618]]}}, {"material": "KNbO₃", "is_an_ordered_model_of_an_alloy": false, "strains_along_the_cell_vectors_in_the_plane_percent": [-0.9, -0.9], "principal_strains_in_the_plane_percent": [-0.9, -0.9], "strain_along_the_growth_percent": 0.35, "mean_bonds_A": {"Nb–O": 1.988}, "mean_B_O_B_angles_degrees": {"in the plane": 179.9, "across the plane": 179.9}, "electronic_permittivity_r2scan": 5.69, "share_of_exact_exchange": 0.176, "orbitals_of_the_edges_r2scan": {"valence": {"O 2p": 1.0}, "conduction": {"Nb 4d": 1.0}}, "gap_eV": {"r²SCAN": 1.971, "HSE06": 2.857, "dielectric-dependent hybrid": 2.977, "that hybrid with spin–orbit coupling": 2.932}, "structure_before_relaxing_A": {"symbols": ["O", "O", "O", "O", "O", "O", "O", "O", "O", "O", "O", "O", "Nb", "Nb", "Nb", "Nb", "K", "K", "K", "K"], "cell": [[5.601, 0.0, 0.0], [0.0, 5.601, 0.0], [0.0, 0.0, 8.035584]], "positions": [[1.260225, 1.540275, -0.200918], [4.060725, 1.260225, 0.200918], [1.540275, 4.340775, -0.200918], [4.340775, 4.060725, 0.200918], [0.28001, 0.0, 2.008896], [2.52049, 2.8005, 2.008896], [1.260225, 1.540275, 4.21871], [4.060725, 1.260225, 3.816874], [1.540275, 4.340775, 4.21871], [4.340775, 4.060725, 3.816874], [-0.28001, 0.0, 6.026688], [3.08051, 2.8005, 6.026688], [0.0, 0.0, 0.0], [2.8005, 2.8005, 0.0], [0.0, 0.0, 4.017792], [2.8005, 2.8005, 4.017792], [2.8005, 0.0, 2.008896], [0.0, 2.8005, 2.008896], [2.8005, 0.0, 6.026688], [0.0, 2.8005, 6.026688]]}, "structure_after_relaxing_A": {"symbols": ["O", "O", "O", "O", "O", "O", "O", "O", "O", "O", "O", "O", "Nb", "Nb", "Nb", "Nb", "K", "K", "K", "K"], "cell": [[5.601, 0.0, 0.0], [0.0, 5.601, 0.0], [0.0, 0.0, 8.019698]], "positions": [[1.399585, 1.400906, 8.018855], [4.200085, 1.399594, 0.000842], [1.400915, 4.201406, 8.018855], [4.201415, 4.200094, 0.000842], [0.000996, 0.000121, 2.004924], [2.799504, 2.800621, 2.004924], [1.399585, 1.400906, 4.010691], [4.200085, 1.399594, 4.009006], [1.400915, 4.201406, 4.010691], [4.201415, 4.200094, 4.009006], [5.600004, -0.000121, 6.014773], [2.801496, 2.800379, 6.014773], [0.0, 0.0, 0.0], [2.8005, 2.8005, 0.0], [0.0, 0.0, 4.009849], [2.8005, 2.8005, 4.009849], [2.80046, -1.7e-05, 2.004924], [4e-05, 2.800483, 2.004924], [2.80054, 1.7e-05, 6.014773], [-4e-05, 2.800517, 6.014773]]}}], "superlattice": {"thicknesses_A": {"KNbO₃": 22.1, "Sr₀.₅Ca₀.₅SnO₃": 26.3}, "atoms_held": [1, 3, 6, 8, 11, 14, 17, 20, 23, 26, 29, 31, 34, 36, 39, 42, 45, 48, 51, 53, 56, 59, 63, 66, 70, 73, 76, 79, 82, 85, 89, 92, 95, 98, 102, 105, 108, 111, 115, 118], "structure_before_relaxing_A": {"symbols": ["O", "O", "O", "O", "O", "O", "O", "O", "O", "O", "O", "O", "O", "O", "O", "O", "O", "O", "O", "O", "O", "O", "O", "O", "O", "O", "O", "O", "O", "O", "O", "O", "O", "Nb", "Nb", "Nb", "Nb", "Nb", "Nb", "Nb", "Nb", "Nb", "Nb", "Nb", "K", "K", "K", "K", "K", "K", "K", "K", "K", "K", "K", "O", "O", "O", "O", "O", "O", "O", "O", "O", "O", "O", "O", "O", "O", "O", "O", "O", "O", "O", "O", "O", "O", "O", "O", "O", "O", "O", "O", "O", "O", "O", "O", "O", "O", "O", "O", "O", "O", "O", "Sn", "Sn", "Sn", "Sn", "Sn", "Sn", "Sn", "Sn", "Sn", "Sn", "Sn", "Sn", "Sn", "Sr", "Sr", "Sr", "Ca", "Ca", "Ca", "Sr", "Sr", "Sr", "Sr", "Ca", "Ca", "Ca"], "cell": [[5.601, 0.0, 0.0], [0.0, 5.601, 0.0], [0.0, 0.0, 48.312515]], "positions": [[1.399585, 1.400906, 48.311673], [1.399585, 1.400906, 8.018855], [1.399585, 1.400906, 16.038553], [4.200085, 1.399594, 8.02054], [4.200085, 1.399594, 16.040238], [1.400915, 4.201406, 48.311673], [1.400915, 4.201406, 8.018855], [1.400915, 4.201406, 16.038553], [4.201415, 4.200094, 8.02054], [4.201415, 4.200094, 16.040238], [0.000996, 0.000121, 2.004924], [0.000996, 0.000121, 10.024622], [0.000996, 0.000121, 18.04432], [2.799504, 2.800621, 2.004924], [2.799504, 2.800621, 10.024622], [2.799504, 2.800621, 18.04432], [1.399585, 1.400906, 4.010691], [1.399585, 1.400906, 12.030389], [1.399585, 1.400906, 20.050087], [4.200085, 1.399594, 4.009006], [4.200085, 1.399594, 12.028704], [4.200085, 1.399594, 20.048402], [1.400915, 4.201406, 4.010691], [1.400915, 4.201406, 12.030389], [1.400915, 4.201406, 20.050087], [4.201415, 4.200094, 4.009006], [4.201415, 4.200094, 12.028704], [4.201415, 4.200094, 20.048402], [5.600004, 5.600879, 6.014773], [5.600004, 5.600879, 14.034471], [2.801496, 2.800379, 6.014773], [2.801496, 2.800379, 14.034471], [2.801496, 2.800379, 22.054169], [-0.0, -0.0, 0.0], [-0.0, -0.0, 8.019698], [-0.0, -0.0, 16.039396], [2.8005, 2.8005, 8.019698], [2.8005, 2.8005, 16.039396], [-0.0, -0.0, 4.009849], [-0.0, -0.0, 12.029547], [-0.0, -0.0, 20.049245], [2.8005, 2.8005, 4.009849], [2.8005, 2.8005, 12.029547], [2.8005, 2.8005, 20.049245], [2.80046, 5.600983, 2.004924], [2.80046, 5.600983, 10.024622], [2.80046, 5.600983, 18.04432], [4e-05, 2.800483, 2.004924], [4e-05, 2.800483, 10.024622], [4e-05, 2.800483, 18.04432], [2.80054, 1.7e-05, 6.014773], [2.80054, 1.7e-05, 14.034471], [5.60096, 2.800517, 6.014773], [5.60096, 2.800517, 14.034471], [5.60096, 2.800517, 22.054169], [1.122068, 1.675161, 23.667225], [1.122068, 1.675161, 31.746716], [1.122068, 1.675161, 39.826207], [3.942164, 1.147429, 24.349781], [3.942164, 1.147429, 32.429272], [3.942164, 1.147429, 40.508763], [3.942164, 1.147429, 0.275739], [1.658836, 4.453571, 23.798303], [1.658836, 4.453571, 31.877794], [1.658836, 4.453571, 39.957285], [4.478932, 3.925839, 24.480859], [4.478932, 3.925839, 32.56035], [4.478932, 3.925839, 40.639841], [4.478932, 3.925839, 0.406817], [0.39038, 0.233915, 26.093915], [0.39038, 0.233915, 34.173406], [0.39038, 0.233915, 42.252897], [2.297396, 2.826431, 26.093915], [2.297396, 2.826431, 34.173406], [2.297396, 2.826431, 42.252897], [1.122068, 1.675161, 28.520604], [1.122068, 1.675161, 36.600095], [1.122068, 1.675161, 44.679586], [3.942164, 1.147429, 27.838049], [3.942164, 1.147429, 35.91754], [3.942164, 1.147429, 43.997031], [1.658836, 4.453571, 28.389526], [1.658836, 4.453571, 36.469017], [1.658836, 4.453571, 44.548508], [4.478932, 3.925839, 27.706971], [4.478932, 3.925839, 35.786462], [4.478932, 3.925839, 43.865953], [5.21062, 5.367085, 22.054169], [5.21062, 5.367085, 30.13366], [5.21062, 5.367085, 38.213151], [5.21062, 5.367085, 46.292642], [3.303604, 2.774569, 30.13366], [3.303604, 2.774569, 38.213151], [3.303604, 2.774569, 46.292642], [-0.0, -0.0, 24.074042], [-0.0, -0.0, 32.153533], [-0.0, -0.0, 40.233024], [2.8005, 2.8005, 24.074042], [2.8005, 2.8005, 32.153533], [2.8005, 2.8005, 40.233024], [2.8005, 2.8005, 0.0], [-0.0, -0.0, 28.113787], [-0.0, -0.0, 36.193278], [-0.0, -0.0, 44.272769], [2.8005, 2.8005, 28.113787], [2.8005, 2.8005, 36.193278], [2.8005, 2.8005, 44.272769], [2.838229, 5.401077, 26.093915], [2.838229, 5.401077, 34.173406], [2.838229, 5.401077, 42.252897], [5.56348, 2.580597, 26.093915], [5.56348, 2.580597, 34.173406], [5.56348, 2.580597, 42.252897], [2.762771, 0.199923, 22.054169], [2.762771, 0.199923, 30.13366], [2.762771, 0.199923, 38.213151], [2.762771, 0.199923, 46.292642], [0.03752, 3.020403, 30.13366], [0.03752, 3.020403, 38.213151], [0.03752, 3.020403, 46.292642]]}, "structure_after_relaxing_A": {"symbols": ["O", "O", "O", "O", "O", "O", "O", "O", "O", "O", "O", "O", "O", "O", "O", "O", "O", "O", "O", "O", "O", "O", "O", "O", "O", "O", "O", "O", "O", "O", "O", "O", "O", "Nb", "Nb", "Nb", "Nb", "Nb", "Nb", "Nb", "Nb", "Nb", "Nb", "Nb", "K", "K", "K", "K", "K", "K", "K", "K", "K", "K", "K", "O", "O", "O", "O", "O", "O", "O", "O", "O", "O", "O", "O", "O", "O", "O", "O", "O", "O", "O", "O", "O", "O", "O", "O", "O", "O", "O", "O", "O", "O", "O", "O", "O", "O", "O", "O", "O", "O", "O", "Sn", "Sn", "Sn", "Sn", "Sn", "Sn", "Sn", "Sn", "Sn", "Sn", "Sn", "Sn", "Sn", "Sr", "Sr", "Sr", "Ca", "Ca", "Ca", "Sr", "Sr", "Sr", "Sr", "Ca", "Ca", "Ca"], "cell": [[5.601, 0.0, 0.0], [0.0, 5.601, 0.0], [0.0, 0.0, 48.312515]], "positions": [[1.224717, 1.53343, 47.979213], [1.399585, 1.400906, 8.018855], [1.361733, 1.411857, 16.019015], [4.200085, 1.399594, 8.02054], [4.164763, 1.396291, 16.04406], [1.501344, 4.356811, 48.077747], [1.400915, 4.201406, 8.018855], [1.36207, 4.195721, 16.025531], [4.201415, 4.200094, 8.02054], [4.162669, 4.212063, 16.051253], [0.102525, 0.031113, 1.9807], [0.000996, 0.000121, 10.024622], [0.024987, 0.009806, 18.036713], [2.70234, 2.779911, 2.051223], [2.799504, 2.800621, 10.024622], [2.742811, 2.787893, 18.030434], [1.369422, 1.397809, 4.060906], [1.399585, 1.400906, 12.030389], [1.418025, 1.361197, 20.134648], [4.177042, 1.385558, 3.994938], [4.200085, 1.399594, 12.028704], [4.164606, 1.365067, 19.989584], [1.36381, 4.192574, 4.04341], [1.400915, 4.201406, 12.030389], [1.414556, 4.214109, 20.099743], [4.175619, 4.209237, 3.980439], [4.201415, 4.200094, 12.028704], [4.196217, 4.192084, 19.953861], [5.580273, 5.596165, 6.01969], [5.600004, 5.600879, 14.034471], [2.807704, 2.802432, 6.021953], [2.801496, 2.800379, 14.034471], [2.944668, 2.805217, 21.980586], [-0.037987, 0.008162, 0.01944], [0.0, 0.0, 8.019698], [0.085903, 0.00972, 16.030447], [2.8005, 2.8005, 8.019698], [2.88125, 2.808632, 16.035064], [0.096468, -0.004129, 4.036583], [0.0, 0.0, 12.029547], [-0.01888, 0.085935, 20.039603], [2.887852, 2.792293, 3.989738], [2.8005, 2.8005, 12.029547], [2.808256, 2.89829, 20.040513], [2.828146, 5.576867, 2.025663], [2.80046, 5.600983, 10.024622], [2.810433, 5.626167, 18.013608], [0.018278, 2.787966, 2.024256], [4e-05, 2.800483, 10.024622], [0.01483, 2.824917, 18.027971], [2.823246, -0.003129, 6.024349], [2.80054, 1.7e-05, 14.034471], [5.617715, 2.798788, 6.026522], [5.60096, 2.800517, 14.034471], [5.604359, 2.855227, 22.059717], [1.216786, 1.569176, 23.862848], [1.122068, 1.675161, 31.746716], [1.119707, 1.678916, 39.823633], [3.971728, 1.126635, 24.213204], [3.942164, 1.147429, 32.429272], [3.938276, 1.149634, 40.50425], [4.084331, 1.237157, 0.030416], [1.71075, 4.460435, 23.885186], [1.658836, 4.453571, 31.877794], [1.65716, 4.457396, 39.964973], [4.463804, 3.924691, 24.455351], [4.478932, 3.925839, 32.56035], [4.47516, 3.931007, 40.644368], [4.379805, 4.081216, 0.090523], [0.343858, 0.204639, 26.121893], [0.39038, 0.233915, 34.173406], [0.375531, 0.24784, 42.247886], [2.350964, 2.80779, 26.122959], [2.297396, 2.826431, 34.173406], [2.299671, 2.815315, 42.24643], [1.125918, 1.674734, 28.516322], [1.122068, 1.675161, 36.600095], [1.089808, 1.698003, 44.678007], [3.936052, 1.12866, 27.870717], [3.942164, 1.147429, 35.91754], [3.914271, 1.127671, 44.039762], [1.672117, 4.453852, 28.389813], [1.658836, 4.453571, 36.469017], [1.66904, 4.478568, 44.502096], [4.50457, 3.901982, 27.728776], [4.478932, 3.925839, 35.786462], [4.47838, 3.917255, 43.89138], [5.409733, 5.544616, 21.985053], [5.213092, 5.360949, 30.143544], [5.21062, 5.367085, 38.213151], [5.308047, 5.422626, 46.297967], [3.308947, 2.774387, 30.145739], [3.303604, 2.774569, 38.213151], [3.22385, 2.822894, 46.273029], [0.03184, -0.041272, 24.096847], [0.0, 0.0, 32.153533], [-0.003616, 0.005264, 40.228569], [2.796645, 2.778233, 24.10474], [2.8005, 2.8005, 32.153533], [2.799875, 2.802493, 40.227735], [2.797926, 2.816635, -0.007571], [0.000659, -0.008507, 28.131988], [0.0, 0.0, 36.193278], [-0.000242, 0.003707, 44.261996], [2.818593, 2.800877, 28.132608], [2.8005, 2.8005, 36.193278], [2.777286, 2.795236, 44.263161], [2.839609, 5.433343, 26.080977], [2.838229, 5.401077, 34.173406], [2.834941, 5.404005, 42.25222], [5.612104, 2.576939, 26.098586], [5.56348, 2.580597, 34.173406], [5.563334, 2.593949, 42.25477], [2.77906, 0.122722, 22.071816], [2.764855, 0.199536, 30.136291], [2.762771, 0.199923, 38.213151], [2.776796, 0.13383, 46.304466], [0.041982, 3.01625, 30.129028], [0.03752, 3.020403, 38.213151], [-0.016676, 2.989163, 46.332159]]}}, "run_times": ["r²SCAN relaxation of a strained layer in the DFT code, 4 runs (20 atoms): 15 to 48 s each on 16 vCPUs (AMD EPYC, Intel Xeon).", "r²SCAN bands and permittivity of a strained layer in the DFT code, 2 runs (20 atoms): 71 to 80 s each on 16 vCPUs (AMD EPYC, Intel Xeon).", "r²SCAN, HSE06, dielectric-dependent hybrid and spin–orbit levels of a strained layer in the DFT code, 2 runs (20 atoms): 156 s each on 16 vCPUs (Intel Xeon).", "r²SCAN relaxation of the superlattice (120 atoms): 387 s on 16 vCPUs (Intel Xeon)."]}